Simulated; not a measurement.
{"formula": "Ca3Co4Sn13", "space_group": "Pm-3n", "property": "Raman spectrum", "method": {"name": "harmonic modes at Γ, from force constants by perturbation theory in r²SCAN", "program": "The DFT code, with our own scripts for the modes and their symmetries", "known_error": "In our tests on 8 metals, half of 23 measured Raman lines were met within 2.1%, but three were 13 to 15% off."}, "notes": ["The lines' areas aren't calculated.", "The k-points can move a metal's low modes far: in our tests a denser mesh raised one by half in one metal, and made a large imaginary one real in another.", "The values leave out spin–orbit coupling.", "The remaining notes are on the crystal's structure and ground state.", "r²SCAN puts the magnetic metals Cr, Fe and Co too low in energy beside many of their compounds, so one that has been made can seem unstable, most of all where that element is among its competing phases. r²SCAN puts grey tin, the reference for Sn, about 0.1 eV per atom too far below white tin, the metal (against the real difference in Mehl et al., arXiv:2010.07168). So a metal's formation energy can be about 0.1 eV too high for each Sn atom, as our fit to measured intermetallics also finds, with a wide scatter. That changes its energy above the hull only where elemental Sn is a competing phase."], "caution": "Some of these results are doubtful; see the notes after them.", "values": {"lines_allowed_by_symmetry": 14, "strongest_line_cm-1": null, "strongest_line_percent_of_area": null, "strongest_line_efficiency_1e-9_per_cm_per_sr": null, "total_efficiency_1e-9_per_cm_per_sr": null, "lines": [{"frequency_cm-1": 32, "symmetry": "Eg", "kinetic_energy_and_motion": "Sn 100%"}, {"frequency_cm-1": 58, "symmetry": "T2g", "kinetic_energy_and_motion": "Sn 80%, Co 19%"}, {"frequency_cm-1": 59, "symmetry": "Eg", "kinetic_energy_and_motion": "Sn 100%"}, {"frequency_cm-1": 75, "symmetry": "T2g", "kinetic_energy_and_motion": "Sn 94%"}, {"frequency_cm-1": 95, "symmetry": "T2g", "kinetic_energy_and_motion": "Sn 79%, Co 15%"}, {"frequency_cm-1": 108, "symmetry": "A1g", "kinetic_energy_and_motion": "Sn 100%"}, {"frequency_cm-1": 115, "symmetry": "Eg", "kinetic_energy_and_motion": "Ca 60%, Sn 40%"}, {"frequency_cm-1": 127, "symmetry": "Eg", "kinetic_energy_and_motion": "Sn 90%"}, {"frequency_cm-1": 136, "symmetry": "T2g", "kinetic_energy_and_motion": "Sn 75%, Ca 25%"}, {"frequency_cm-1": 144, "symmetry": "A1g", "kinetic_energy_and_motion": "Sn 100%"}, {"frequency_cm-1": 152, "symmetry": "Eg", "kinetic_energy_and_motion": "Sn 60%, Ca 38%"}, {"frequency_cm-1": 188, "symmetry": "T2g", "kinetic_energy_and_motion": "Ca 63%, Sn 37%"}, {"frequency_cm-1": 201, "symmetry": "Eg", "kinetic_energy_and_motion": "Co 91%"}, {"frequency_cm-1": 210, "symmetry": "T2g", "kinetic_energy_and_motion": "Co 65%, Sn 35%"}], "optical_modes_by_where_symmetry_allows_them": {"Raman": "2A1g + 6Eg + 6T2g", "infrared": "9T1u", "neither Raman nor infrared": "A1u + 4A2g + 2A2u + 3Eu + 7T1g + 8T2u"}}, "structure": {"cell": {"a": 9.565}, "sites": [["Ca", "6c", 0.25, 0, 0.5], ["Co", "8e", 0.25, 0.25, 0.25], ["Sn", "2a", 0, 0, 0], ["Sn", "24k", 0, 0.1585, 0.3004]], "relaxed_in": "r²SCAN", "starting_structure": "a calculated one from the Materials Project"}, "ground_state": {"method": "r²SCAN", "program": "dft", "energy_above_hull_meV_per_atom": 53, "magnetic_order": "none"}, "notes_on_the_results": {"notes": ["In r²SCAN the crystal has no gap, so any laser would be in resonance.", "In its harmonic spectrum, by frozen waves, a mode at Γ or on the zone's boundary is too soft, beside the calculation's noise, to be sure of its frequency or that it's real."]}, "run_times": {"this_property": ["r²SCAN DFPT Γ-point phonons with their ground state (40 atoms, 108 k-points): 2.7 h on 32 vCPUs (Intel Xeon)."]}}